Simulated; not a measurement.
{"film": "amorphous In–Ga–Zn oxide (In:Ga:Zn = 1:1:4)", "defect": "one added H", "method": "Plane-wave PAW DFT in VASP 6.6.1, with the potentials In_d, Ga_d_GW, Zn, O and H, at 450 eV, in a periodic amorphous cell of about 72 metal atoms, made self-consistent at the one k-point (¼, ¼, ¼). Each run begins with a rough one in PBEsol, which in a charged cell gives a BRMIX warning, as it starts from neutral atoms. Every run is a single point at a structure that r²SCAN relaxed in our DFT code, in a cell that a learned potential had quenched. A defect's structure is a minimum from a search about one site. It needn't be the lowest there, nor its charge the stable one. The cell has one defect for about 100 O, and a uniform background cancels any charge. Its O are matched to the perfect film's by the least movement, which also names any vacant site, and a distance from the defect is from the nearest of that site and its H. r²SCAN and LAK are meta-GGAs, and HSE06 is a screened hybrid. A quadrupole coupling, as NMR sees it, is C_Q = eQV_zz/h, where V_zz is the largest principal value in size of the electric field gradient at the nucleus, with the atoms at rest and no spin. η is that tensor's asymmetry, from 0 to 1, and near 1 the sign of C_Q means little. Q is 2.85783 for ²H, −25.58 for ¹⁷O, 772 for ¹¹⁵In, 107 for ⁷¹Ga and 122 for ⁶⁷Zn, in mb (Pyykkö, Mol. Phys. 116, 1328, 2018), the last good to 8%. The cores are frozen, so their polarisation is left out. The atoms described are any H, any hydroxyl's O, the nearest metal to any H on metal and, where electrons are trapped, the nearby metal or pair of metals whose spheres gain most s electrons in r²SCAN. Beside an H, those must also match the metals that hold the electrons in our DFT code. If that leaves no O or no metal, the most changed one is added, which is that within 4 Å whose 1s level the defect moves most, up or down. In, Ga and Zn count as bonded to O within 2.65, 2.35 and 2.5 Å, and to H within 2.45, 2.2 and 2.25, and H to O within 1.3.", "film's_making": "The film is modelled by 6 cubic, periodic and stoichiometric cells of 156 atoms, with no surface and no hydrogen of their own. A learned potential cooled each from a melt, at 10 K/ps from 1,900 to 700 K, at no pressure. 2 more of this film's cells were dropped for beginning to crystallise. r²SCAN relaxed the cells to zero pressure, though a cube keeps a shear stress of about 1 GPa, and aged them: it put a vacancy (neutral, and +2) or a proton at each O, or a hydride beside each metal atom, relaxed, undid that and relaxed again, and kept any form that was over 0.04 eV lower with no O–O or metal–metal bond. A wider search can still find lower ones. A sputtered or ALD film isn't made so, and its structure may differ.", "known_errors": "Against PySCF's r²SCAN with all electrons in 11 small molecules, the gradients at In, Ga and Zn were on average 10 to 12% too small with the usual potentials, and 2 to 4% with semicore ones, which free the next s and p shells. With either they were about 4% too small at O, and 3% too large at H. In four cells of amorphous InGaZnO₄, semicore potentials raised In's by 10%, Ga's by 9% and Zn's by 4%. No value here is corrected for that. In five defects' cells with the usual potentials, a cutoff of 600 eV or four k-points moved an element's in r²SCAN by under 1% on average. No larger cell was tried, and no second code has repeated a film.", "lab_check": "Against seven measured couplings of Zn, Ga and O in crystalline oxides and hydroxides, r²SCAN's median miss was 20%, which misses our bar of 15%, LAK's 20% and HSE06's 18%. r²SCAN's were 20 to 26% too small at three Ga, 43% at the one Zn, and up to 17% too large at three O. With semicore potentials, which we tried afterwards, its median miss was 18%. We found none at In or H, or in a film.", "series": "Quadrupole couplings: added H atoms in amorphous In–Ga–Zn oxide (In:Ga:Zn = 1:1:4)", "cell": {"name": "cell 3, site 145", "atoms_with_no_defect": "In12 Ga12 Zn48 O84", "side_Å": 12.46, "film's_density_g/cm³": 5.7}, "charge": "−1", "hydrogen_is": "a hydroxyl", "atoms_within_4_Å_of_the_defect_or_described_below,_by_their_numbers_in_this_cell,_xyz_in_Å": "H 156: 0.00 0.00 0.00; O 154: 0.60 -0.66 0.46; O 145: -0.93 1.33 -0.60; Zn 58: 2.41 -0.42 -0.45; Zn 46: 0.87 0.11 2.34; Zn 42: -0.43 -2.48 0.24; Zn 27: -0.43 2.44 0.89; O 92: -0.69 1.27 2.57; O 134: -2.21 -1.97 -0.31; Zn 68: -0.33 2.14 -2.25; Ga 12: -2.84 1.02 -0.97; Zn 49: -2.28 -1.18 -2.04; O 79: 2.15 -1.48 -2.05; O 111: 2.99 1.34 -0.79; O 72: -0.94 -2.52 2.15; In 7: -2.70 -1.41 1.64; O 77: -3.36 0.46 0.79; O 138: 2.74 0.89 2.19; Zn 66: 0.80 -0.89 -3.42; O 141: 0.82 1.00 -3.50; Zn 35: 2.70 2.46 0.92; O 89: 1.08 3.54 0.77; O 98: -0.82 -1.96 -3.17; Zn 48: -2.70 1.73 2.14; Zn 45: 1.68 -3.24 -1.53; Zn 63: -2.52 0.91 -3.53", "about_this_form": ["A wider search in r²SCAN has since found a lower form at this site and charge.", "Its H is bonded as at charge +1, and metals nearby trap the two further electrons. Except in Ga-rich films with no In, such forms nearly always lie over their site's form at +1 in HSE06, even with the Fermi level at the conduction edge."], "nuclei": [{"nucleus": "²H of atom 156", "is": "a hydroxyl's H", "neighbours_(and_how_many_O_each_metal_has)": "nearest O at 1.003 and 1.73 Å; its O has Zn at 2.03 Å (4 O), Zn at 2.05 Å (4 O), Zn at 2.10 Å (4 O)", "C_Q_MHz": {"r²SCAN": 0.187, "LAK": 0.185, "HSE06": 0.187}, "η": {"r²SCAN": 0.03, "LAK": 0.03, "HSE06": 0.03}}, {"nucleus": "¹⁷O of atom 154", "is": "a hydroxyl's O", "neighbours_(and_how_many_O_each_metal_has)": "Zn at 2.03 Å (4 O), Zn at 2.05 Å (4 O), Zn at 2.10 Å (4 O); H at 1.003 Å", "from_the_defect_Å": 1.0, "in_the_perfect_film": "Zn at 1.94 Å (4 O), Zn at 1.94 Å (4 O), Zn at 1.94 Å (4 O), Zn at 2.27 Å (5 O)", "moved_from_there_Å": 0.91, "in_the_perfect_film_in_r²SCAN": {"C_Q_MHz": 2.36, "η": 0.95}, "C_Q_MHz": {"r²SCAN": -3.96, "LAK": -4.29, "HSE06": -4.02}, "η": {"r²SCAN": 0.48, "LAK": 0.42, "HSE06": 0.47}}, {"nucleus": "⁶⁷Zn of atom 63", "is": "a metal with a share of the trapped electrons", "neighbours": "O at 1.98, 2.01 and 2.09 Å; nearest metal Zn at 2.57 Å", "from_the_defect_Å": 4.43, "in_the_perfect_film": "O at 1.94, 1.95, 1.97 and 2.03 Å; nearest metal Zn at 2.64 Å", "moved_from_there_Å": 0.32, "s_electrons_gained_in_r²SCAN": 0.07, "in_the_perfect_film_in_r²SCAN": {"C_Q_MHz": -15.2, "η": 0.85}, "C_Q_MHz": {"r²SCAN": 16.5, "LAK": 17.5, "HSE06": 17.5}, "η": {"r²SCAN": 0.52, "LAK": 0.6, "HSE06": 0.61}}, {"nucleus": "⁶⁷Zn of atom 49", "is": "a metal with a share of the trapped electrons", "neighbours": "O at 1.91, 2.01 and 2.04 Å; nearest metal Ga at 2.50 Å", "from_the_defect_Å": 3.28, "in_the_perfect_film": "O at 1.84, 1.95, 2.00 and 2.02 Å; nearest metal Ga at 3.01 Å", "moved_from_there_Å": 0.37, "s_electrons_gained_in_r²SCAN": 0.05, "in_the_perfect_film_in_r²SCAN": {"C_Q_MHz": 25.2, "η": 0.83}, "C_Q_MHz": {"r²SCAN": -11.3, "LAK": -11.5, "HSE06": -12.3}, "η": {"r²SCAN": 0.89, "LAK": 0.98, "HSE06": 0.98}}], "other_atoms_within_4_Å": {"columns": "the atom (and its neighbours), its distance from the defect in Å, C_Q in MHz in the perfect film in r²SCAN, the same here in r²SCAN, LAK and HSE06, and η here in r²SCAN", "rows": ["O 145 (GaZn2) 1.73 4.06 2.38 2.18 2.43 0.14", "Zn 58 (4 O) 2.48 -21.8 -16.0 -16.2 -16.7 0.79", "Zn 46 (4 O) 2.50 17.5 -16.1 -16.4 -16.8 0.69", "Zn 42 (4 O) 2.53 21.3 18.2 18.3 18.7 0.82", "Zn 27 (4 O) 2.63 -19.8 20.3 20.7 20.9 0.94", "O 92 (Zn4) 2.95 3.31 3.29 3.10 3.42 0.94", "O 134 (InZn2) 2.98 3.56 3.23 2.93 3.44 0.91", "Zn 68 (4 O) 3.12 19.5 19.0 19.5 19.5 0.72", "Ga 12 (4 O) 3.17 6.4 -6.3 -7.6 -7.0 0.22", "O 79 (Zn4) 3.32 -1.38 -1.55 -1.45 -1.63 0.93", "O 111 (Zn4) 3.37 2.68 2.34 2.14 2.47 0.92", "O 72 (InZn3) 3.45 -2.97 2.62 2.45 2.73 0.74", "In 7 (5 O) 3.46 244 250 247 265 0.70", "O 77 (InGaZn2) 3.48 3.61 2.00 1.89 2.09 0.85", "O 138 (GaZn3) 3.62 1.89 1.95 1.89 2.01 0.56", "Zn 66 (4 O) 3.63 14.4 -16.1 -16.3 -16.8 0.87", "O 141 (Zn4) 3.73 1.98 2.33 2.27 2.36 0.27", "Zn 35 (5 O) 3.77 18.2 17.2 17.7 17.5 0.33", "O 89 (GaZn3) 3.78 2.44 2.39 2.28 2.44 0.60", "O 98 (InZn3) 3.82 1.48 1.30 1.32 1.40 0.78", "Zn 48 (4 O) 3.86 -18.6 19.5 20.0 19.8 0.35", "Zn 45 (4 O) 3.95 20.8 20.3 20.6 20.7 0.76"]}, "run_times": ["r²SCAN ground state, with core levels and field gradients, in VASP, 2 runs (156 to 157 atoms): 456 to 986 s each on 16 vCPUs (AMD EPYC).", "LAK ground state, with core levels and field gradients, in VASP (157 atoms): 696 s on 16 vCPUs (AMD EPYC).", "HSE06 ground state, with core levels and field gradients, in VASP (157 atoms): 3,082 s on 16 vCPUs (Intel Xeon)."]}